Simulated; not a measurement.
{"formula": "C12H12MnN10O2", "space_group": "P2_1/c", "property": "magnetic ordering temperature, exchange couplings and magnons", "method": {"name": "r²SCAN+rVV10 fit to collinear orders' energies, with a classical Monte Carlo", "program": "The DFT code and UppASD 6.0.2", "known_error": "On insulators in our tests, it came within a quarter of the measured ordering temperature for 8 of 17, and was mostly too high."}, "notes": ["These values belong to the calculated collinear order, which may well not be the real one, and another order would have others.", "The couplings are from the energies of collinear orders, with the relaxed crystal held. 11 runs were made, in cells of up to 148 atoms. The k-meshes have 8 to 20 points.", "The model leaves out anisotropy, which can hold a collinear order against a small gain.", "The Curie–Weiss temperature is much rougher than an ordering temperature, and can have the wrong sign where couplings compete.", "A coupling's neighbours are the number of such pairs that an atom of its first site has, on average.", "With the same couplings, quantum spins S would have mean-field and Curie–Weiss temperatures (S + 1)/S times as large as these classical ones.", "For Cr, Mn, Fe and Ni, r²SCAN's couplings are about 1.2 to 2.2 times too strong (judging by Alaei et al., arXiv:2504.15764). Classical spins order too low, which partly hides that in the temperature.", "The remaining notes are on the crystal's structure and ground state.", "Without a U, the gap in r²SCAN+rVV10 of a compound with moments on an open d shell can be several times too narrow.", "r²SCAN+rVV10 can choose the wrong magnetic order, or give one to a crystal that really has none."], "caution": "The crystal's structure or ground state is in some doubt; see the notes after the results.", "structure": {"cell": {"a": 7.888, "b": 12.92, "c": 7.299, "beta": 99.93}, "sites": [["Mn", "2a", 0, 0, 0], ["C", "4e", 0.0704, 0.2245, 0.9512], ["C", "4e", 0.2168, 0.1773, 0.8858], ["C", "4e", 0.3377, 0.023, 0.8145], ["C", "4e", 0.3476, 0.2343, 0.8282], ["C", "4e", 0.4709, 0.0741, 0.7507], ["C", "4e", 0.477, 0.1816, 0.7601], ["O", "4e", 0.1489, 0.0112, 0.284], ["N", "4e", 0.0358, 0.1752, 0.4627], ["N", "4e", 0.0534, 0.6674, 0.4928], ["N", "4e", 0.113, 0.6716, 0.9731], ["N", "4e", 0.1665, 0.7346, 0.4457], ["N", "4e", 0.214, 0.0731, 0.882], ["H", "4e", 0.1097, 0.0681, 0.3585], ["H", "4e", 0.1469, 0.5527, 0.858], ["H", "4e", 0.3285, 0.5609, 0.3131], ["H", "4e", 0.3456, 0.1819, 0.3354], ["H", "4e", 0.419, 0.7234, 0.7864], ["H", "4e", 0.4297, 0.5303, 0.8003]], "relaxed_in": "r²SCAN+rVV10", "starting_structure": "a measured one from the Crystallography Open Database"}, "values": {"neel_temperature_K": null, "mean_field_temperature_K": null, "curie_weiss_temperature_K": -1.1, "model_keeps_the_order": false, "magnon_bandwidth_meV": null, "mean_spins_with_what_they_induce_μB": {"Mn": 5.0}, "chief_couplings": [{"pair": "Mn–Mn", "distance_Å": 7.3, "neighbours": 2, "spins": "parallel", "J_meV": -0.01}, {"pair": "Mn–Mn", "distance_Å": 7.42, "neighbours": 4, "spins": "opposed", "J_meV": -0.05}, {"pair": "Mn–Mn", "distance_Å": 7.89, "neighbours": 2, "spins": "parallel", "J_meV": -0.02}]}, "ground_state": {"method": "r²SCAN+rVV10", "program": "dft", "energy_above_hull_meV_per_atom": 231, "magnetic_order": "antiferromagnetic", "kind_of_order_is_decided_in_this_method": false}, "notes_on_the_results": {"notes": ["They are fitted to E = −Σ J e·e over pairs of unit vectors, so a positive J favours parallel spins. There are 3 couplings, out to 7.9 Å, which take in those of longer bonds. The fit misses the energies by 0.00 meV per spin, where those energies span 0.26 meV per spin.", "All of one atom's couplings add up to: Mn +0.15 meV. In such a sum each counts as positive where it favours this order. In the model, parallel spins lie 0.22 meV per spin above this order, with the structure held.", "Cooled in UppASD, the model ends in another collinear order, 0.04 meV per spin below this order. That gain is 34.4% of the cooled state's energy. In that state the Mn–Mn pairs at 7.89 Å that are parallel in this order have a mean cosine of −1.00.", "In a classical Monte Carlo (UppASD) the cooled state orders at 0.58 K, against 0.89 K in mean field. Since that state isn't the collinear order that was calculated, neither of its temperatures is given as a value.", "The remaining notes are on the crystal's structure and ground state.", "The magnetic order is undecided, since the lowest states are too close to rank with confidence. The spins lie 7.3 Å or more apart and hardly couple, so they would be paramagnetic at all but the lowest temperatures."]}, "run_times": {"this_property": ["r²SCAN+rVV10 single point, 11 runs (spin-polarised): from 11 s (74 atoms, 20 k-points) to 66 s (148 atoms, 8 k-points) on 16 vCPUs, summing to 7.1 min.", "UppASD, classical Heisenberg Monte Carlo temperature scan with the model's ground state (2 spins and 8 couplings per cell, supercells of some thousands of spins): 18 s on 16 vCPUs (Intel Xeon).", "Together these used 2.0 vCPU-hours."]}}